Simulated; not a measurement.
{"formula": "AuF2", "space_group": "Immm", "property": "lattice thermal conductivity", "of": {"temperature_K": 300}, "method": {"name": "the phonons' Boltzmann equation with three-phonon, four-phonon and isotope scattering but none by spins, and wave-like tunnelling between branches, on forces from r²SCAN+rVV10", "program": "Our DFT code, phono3py 4.13 and FourPhonon 1.3, with our own scripts for the force constants", "known_error": "In our test of r²SCAN+rVV10 near 300 K on 14 crystals of layers or chains, and none of molecules, it was typically a factor of 1.4 from the measured value, and mostly too high. None of those was a metal or a magnet, or held hydrogen."}, "notes": ["The conductivity is a mean over directions, for the perfect lattice as it is at 0 K, whether or not that survives to this temperature.", "The force constants were fitted to the forces in 108 randomly displaced supercells, with Born charges found by perturbation theory in our DFT code with PBEsol+U, on the crystal as relaxed in that, with a U of 2.5 eV on Au.", "Across weak bonds the value is the least sure: in three layered crystals, other random supercells moved it by 11 to 24%, and the ratio of the best direction to the worst by up to 37%.", "The strongest bonds set the cubic forces' share, which says little of a loosely held atom.", "The carriers' medians are weighted by the heat that each mode carries, and that of the free path needn't be the product of the other two. These medians follow whichever modes still carry the heat, so more scattering can raise them.", "The carriers' speed along a direction is only its part that way, and the figures that name no direction are of the mean.", "Branches are counted from the lowest at each wavevector.", "The phonons' mesh has 5,434 wavevectors, and a listed mode's share of the heat is that of all its equivalent wavevectors together. The modes nearest Γ also stand for the longer waves that the mesh misses, so their shares, and those of the lowest frequencies, depend on the mesh. The four-phonon rates are sampled at random, so the lifetime and share of a mode that is scattered mostly that way can be far off.", "Tunnelling between branches is in the conductivity, and is left out of the shares of the heat and of the medians.", "The grains' walls are taken to scatter every phonon. The values by axis within one grain include tunnelling.", "The heat capacity and the diffusivity too are the vibrations' alone.", "Wavevectors q are in the reciprocal axes of the conventional cell.", "The values leave out spin–orbit coupling.", "The remaining notes are on the crystal's structure and ground state.", "Without a U, the gap in r²SCAN+rVV10 of a compound with moments on an open d shell can be several times too narrow.", "With spin–orbit coupling a gap in r²SCAN+rVV10 is usually too narrow, so it needn't be nearer the real one than the gap without.", "r²SCAN+rVV10 can choose the wrong magnetic order, or give one to a crystal that really has none."], "caution": "Some of these results are doubtful; see the notes after them.", "structure": {"cell": {"a": 3.409, "b": 4.832, "c": 5.628}, "sites": [["Au", "2a", 0, 0, 0], ["F", "4j", 0.5, 0, 0.2225]], "relaxed_in": "r²SCAN+rVV10", "starting_structure": "a calculated one from the Open Quantum Materials Database"}, "values": {"conductivity_W_per_m_K": 8.0, "conductivity_by_axis_W_per_m_K": {"a": 20, "b": 1.6, "c": 1.9}, "isotopically_pure_conductivity_W_per_m_K": 8.0, "conductivity_in_100_nm_grains_W_per_m_K": 6.2, "conductivity_by_axis_within_one_100_nm_grain_W_per_m_K": {"a": 16, "b": 1.2, "c": 1.6}, "frequency_below_which_heat_is_carried_in_100_nm_grains_cm-1": {"50%": 59, "90%": 152}, "percent_of_heat_by_the_lowest_three_branches_in_100_nm_grains": 89, "lattice_thermal_diffusivity_mm2_per_s": 3.3, "isochoric_heat_capacity_MJ_per_m3_K": 2.41, "heat_carriers": {"median_free_path_nm": 20, "median_speed_km_per_s": 3.3, "median_lifetime_ps": 6.8, "percent_of_heat_capacity_that_carries_half_the_heat": 3.7}, "heat_carriers_along_the_best_direction": {"median_speed_km_per_s": 3.6, "median_lifetime_ps": 6.4, "percent_of_heat_capacity_that_carries_half_the_heat": 2.5}, "heat_carriers_along_the_worst_direction": {"median_speed_km_per_s": 0.94, "median_lifetime_ps": 8.8, "percent_of_heat_capacity_that_carries_half_the_heat": 1.5}, "frequency_below_which_heat_is_carried_cm-1": {"50%": 56, "90%": 139}, "percent_of_heat_by_frequency_cm-1": {"0 to 40": 34, "40 to 60": 26, "60 to 80": 10, "80 to 100": 10, "100 to 120": 5, "120 to 140": 6, "140 to 160": 3, "160 to 180": 2, "180 to 200": 1, "over 200": 5}, "percent_of_heat_by_branch": {"1": 18, "2": 27, "3": 46, "4": 3, "5": 1, "6": 1, "7 to 9": 3}, "modes_that_carry_the_most_heat": [{"branch": 3, "at": "q = (1/19, 1/13, 1/11)", "equivalent_wavevectors": 8, "frequency_cm-1": 29, "speed_km_per_s": 4.9, "lifetime_ps": 32, "percent_of_heat": 2.1}, {"branch": 3, "at": "q = (1/19, 1/13, 0)", "equivalent_wavevectors": 4, "frequency_cm-1": 28, "speed_km_per_s": 5.1, "lifetime_ps": 44, "percent_of_heat": 1.8}, {"branch": 3, "at": "q = (1/19, 0, 1/11)", "equivalent_wavevectors": 4, "frequency_cm-1": 28, "speed_km_per_s": 5.1, "lifetime_ps": 33, "percent_of_heat": 1.3}, {"branch": 3, "at": "q = (1/19, 0, 0)", "equivalent_wavevectors": 2, "frequency_cm-1": 28, "speed_km_per_s": 5.3, "lifetime_ps": 53, "percent_of_heat": 1.3}, {"branch": 3, "at": "q = (2/19, 1/13, 1/11)", "equivalent_wavevectors": 8, "frequency_cm-1": 55, "speed_km_per_s": 5.0, "lifetime_ps": 17, "percent_of_heat": 0.9}, {"branch": 3, "at": "q = (1/19, 2/13, 0)", "equivalent_wavevectors": 4, "frequency_cm-1": 31, "speed_km_per_s": 4.3, "lifetime_ps": 35, "percent_of_heat": 0.8}, {"branch": 3, "at": "q = (2/19, 2/13, 1/11)", "equivalent_wavevectors": 8, "frequency_cm-1": 56, "speed_km_per_s": 4.8, "lifetime_ps": 15, "percent_of_heat": 0.8}, {"branch": 3, "at": "q = (1/19, 2/13, 1/11)", "equivalent_wavevectors": 8, "frequency_cm-1": 32, "speed_km_per_s": 3.7, "lifetime_ps": 23, "percent_of_heat": 0.7}], "heat_capacity_weighted_anharmonic_linewidth_percent_of_frequency": 4.4, "cubic_forces_at_classical_thermal_displacements_percent_of_harmonic": 24, "four_phonon_percent_of_heat_carrying_phonons_scattering": 16, "tunnelling_percent_of_conductivity": 2}, "ground_state": {"method": "r²SCAN+rVV10", "program": "our DFT code", "energy_above_hull_meV_per_atom": 119, "magnetic_order": "antiferromagnetic"}, "repeats": [{"of": "the phonons' Boltzmann equation", "report": ["Lattice thermal conductivity at 300 K: 7.58 W/(m K), as a mean over directions. phono3py solved the phonons' Boltzmann equation with three-phonon and isotope scattering, and FourPhonon's rates of four-phonon scattering. The force constants were fitted to the forces of VASP's r²SCAN+rVV10 in 108 randomly displaced supercells, with Born charges found by perturbation theory in our DFT code with PBEsol+U, on the crystal as relaxed in that, with a U of 2.5 eV on Au. VASP repeated the displaced supercells, on our DFT code's structure, and its restoring forces differ by 1.5%. The whole fit was made again, to its forces alone.", "It is 19.5 along a, 1.52 along b and 1.75 along c. Across weak bonds the value is the least sure: in three layered crystals, other random supercells moved it by 11 to 24%, and the ratio of the best direction to the worst by up to 37%.", "The forces are those of the antiferromagnetic state that was calculated, at 0 K. Its spins then have less symmetry than the crystal, so the fit averages the force constants over their domains, and misses the harmonic forces by 3.0%. Heat that the spins carry is left out, and so is their scattering of phonons. That scattering would lower the lattice's part, above all where the spins are disordered. In our test at 300 K, MnF₂, MnO and MnTe, and NiO and Fe₂O₃ with a U, came out at 0.7 to 1.4 times their measured conductivities, but Cr₂O₃ at 3.4 times.", "The heat capacity is 2.40 MJ/(m³ K). In displacements as large as classical thermal motion's, the cubic forces are 24% of the harmonic ones. The strongest bonds set that figure, which says little of a loosely held atom. Over all the modes, most of which carry little heat, the phonons' widths are on average 4.4% of their frequencies. Four-phonon collisions make 18% of the scattering of those that carry the heat.", "Half of the heat is carried by phonons below 57 cm⁻¹, and nine tenths below 147, in a spectrum that reaches 446. Half is carried by free paths of over 18 nm, in modes that hold 4.1% of the heat capacity. Half is carried by phonons that are faster than 3.3 km/s, and half by those that live longer than 6.3 ps. These medians follow whichever modes still carry the heat, so more scattering can raise them. Those figures are of the mean over directions. In the worst one, half of the heat is carried by modes that hold 1.4% of the heat capacity, and the carriers' velocities have a median component that way of 0.94 km/s, and their lifetimes a median of 8.1 ps. In the best, those are 2.7%, 3.5 km/s and 6.1 ps.", "It would be 30% higher without four-phonon scattering, the same with one isotope of each element, and 12% lower by relaxation times, which treat every collision as resisting the flow. Tunnelling between modes gives 2% of it, or 0.15 W/(m K), which is left out of the shares of the heat above. Our own correction for the longest sound waves, which phono3py's mesh samples poorly, gives 3% of it. In grains of 100 nm, whose walls scatter every phonon, it is 5.99 W/(m K), or 79% as much.", "At 300 K its phonons are strongly damped. Heat then also shifts their frequencies, which is left out, and can change the value by a third or more.", "Any Born charges are our DFT code's, and the same programs solved the Boltzmann equation for both."], "run_times": {"this_calculation": ["phono3py and FourPhonon, phonon Boltzmann transport with three-phonon scattering and randomly sampled four-phonon processes, after a fit of force constants to given forces (3 atoms, 5,434 three-phonon q-points): 7.5 min on 16 vCPUs (Intel Xeon)."]}}], "notes_on_the_results": {"notes": ["The forces are those of the antiferromagnetic state that was calculated, at 0 K. Its spins then have less symmetry than the crystal, so the fit averages the force constants over their domains, and misses the harmonic forces by 3.0%. Heat that the spins carry is left out, and so is their scattering of phonons. That scattering would lower the lattice's part, above all where the spins are disordered. In our test at 300 K, MnF₂, MnO and MnTe, and NiO and Fe₂O₃ with a U, came out at 0.7 to 1.4 times their measured conductivities, but Cr₂O₃ at 3.4 times.", "The conductivity would be 27% higher without four-phonon scattering, and 13% lower in the relaxation-time approximation.", "Our own correction for the longest sound waves, which phono3py's mesh samples poorly, gives 3% of the conductivity.", "By the fitted force constants, the lowest optical mode at Γ is 149 cm⁻¹, moving the atoms mostly along b, with 100% of its kinetic energy on F; and the lowest mode of the waves that double the cell, at q = (0, 1/2, 1/2), is 23 cm⁻¹, with 86% of its kinetic energy on Au and 14% on F. Under 40 cm⁻¹ the fit can be off by tens of cm⁻¹, and can hide a weak instability. A mode can be low because its atoms are heavy, so these shares needn't show which atom is held most loosely.", "At 300 K its phonons are strongly damped. Heat then also shifts their frequencies, which is left out, and can change the value by a third or more.", "A separate calculation of its harmonic spectrum, by frozen waves, found no imaginary mode at its own wavevectors.", "The remaining notes are on the crystal's structure and ground state.", "The crystal's relaxation began in space group C2/m with 3 atoms in the primitive cell, and ended within 0.03 Å of the higher symmetry of space group Immm.", "Another structure of this formula, one built by analogy with a form of AgF₂, in space group Cmce, lies 48 meV per atom below the crystal.", "In its magnetic order, a distortion strains the crystal by up to 0.3%, which is averaged out in the structure that is given."]}, "run_times": {"this_property": ["Our DFT code, r²SCAN+rVV10 single point, 102 runs (spin-polarised): from 5 s (24 atoms, 12 k-points) to 40 s (30 atoms, 48 k-points) on 16 vCPUs, summing to 19 min.", "Our DFT code, r²SCAN+rVV10 single point, 10 runs (18 atoms, spin-polarised): from 16 s to 22 s (both of those: 18 k-points) on 4 vCPUs (AMD EPYC), summing to 3.0 min.", "Our DFT code, PBEsol+U single point, 4 runs (6 atoms, spin-polarised): from 7 s (60 k-points, light settings) to 11 s (120 k-points) on 4 vCPUs (AMD EPYC), summing to 34 s.", "Our DFT code, PBEsol+U search for the lowest filling of the orbitals, 2 runs (6 atoms, 36 k-points, spin-polarised, light settings): 5 to 6 s each on 4 vCPUs (AMD EPYC).", "Our DFT code, PBEsol+U relaxation (6 atoms, 120 k-points, spin-polarised, 9 steps): 28 s on 4 vCPUs (AMD EPYC).", "Our DFT code, PBEsol+U relaxation (6 atoms, 486 k-points, spin-polarised, 2 steps): 12 s on 16 vCPUs (AMD EPYC).", "Our DFT code, PBEsol+U single point with band energies, 2 runs (6 atoms, 486 k-points, spin-polarised): 10 s (bands at 293 k-points) and 12 s (bands at 29 k-points) on 16 vCPUs (AMD EPYC).", "Our DFT code, PBEsol+U DFPT permittivity and Born charges with their ground state (6 atoms, 270 k-points, further k-points of its own for the field's response, spin-polarised): 28 s on 16 vCPUs (AMD EPYC).", "phono3py and FourPhonon, phonon Boltzmann transport with three-phonon scattering and randomly sampled four-phonon processes, after a fit of force constants to given forces (3 atoms, 5,434 three-phonon q-points): 8.4 min on 16 vCPUs (AMD EPYC)."]}}